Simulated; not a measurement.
{"formula": "FeCoRh2", "space_group": "I-4m2", "property": "Bader charges", "method": {"name": "r²SCAN, with Bader's analysis of the density", "program": "our DFT code", "known_error": "In our tests on over 100 crystals, our DFT code's and VASP's mean charges of an element differed by 0.01 e in the median, and by about 0.3 e at most, in perchlorates, where our DFT code's match a calculation with all the electrons."}, "notes": ["A Bader charge is not an oxidation state: in a salt it's usually smaller, and in an alloy it also counts how the atoms share the space.", "Our own script averages the atoms' charges, and gives any maximum of the density on a bond between two like atoms of a non-metal or metalloid to those atoms.", "Electrons between the atoms, as in an electride, count as an atom's unless the density has a maximum there.", "The remaining notes are on the crystal's structure and ground state.", "r²SCAN puts the magnetic metals Cr, Fe and Co too low in energy beside many of their compounds, so one that has been made can seem unstable, most of all where that element is among its competing phases.", "r²SCAN can give a metal moments that are too large, or that the real one lacks, and can choose the wrong order."], "caution": "The crystal's structure or ground state is in some doubt; see the notes after the results.", "values": {"mean_charges_e": {"Fe": 0.62, "Co": 0.3, "Rh": -0.46}, "mean_basin_volumes_Å3": {"Fe": 10.4, "Co": 10.9, "Rh": 15.4}}, "structure": {"cell": {"a": 3.674, "c": 7.726}, "sites": [["Fe", "2a", 0, 0, 0], ["Co", "2c", 0, 0.5, 0.25], ["Rh", "2b", 0, 0, 0.5], ["Rh", "2d", 0, 0.5, 0.75]], "relaxed_in": "r²SCAN", "starting_structure": "a calculated one from the Alexandria database"}, "ground_state": {"method": "r²SCAN", "program": "our DFT code", "energy_above_hull_meV_per_atom": 97, "magnetic_order": "ferromagnetic"}, "notes_on_the_results": {"notes": ["The remaining notes are on the crystal's structure and ground state.", "The ground state leaves out spin–orbit coupling, which is strong on Rh, and can change or remove the moments, and with them the order and any gap."]}, "run_times": {"this_property": ["Our DFT code, r²SCAN single point with Bader charges (4 atoms, 3,888 k-points, spin-polarised): 3.8 min on 4 vCPUs (Intel Xeon)."]}}